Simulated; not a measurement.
{"molecule": "Ti(NMe2)2(OH)2", "what": "How bis(dimethylamido)dihydroxotitanium ionises, takes up an electron and breaks into ions, in the gas", "formula": "C4H14N2O2Ti", "ligands": {"NMe2": "dimethylamido", "OH": "hydroxo"}, "about": "Each species is calculated as one molecule in vacuum, in its lowest form found. Molecules are chosen to fill series, and some have never been made.", "series": ["The ions of M(NMe2)2(OH)2, in the gas", "The ions of Ti(OH)2X2, in the gas", "The ions of Ti(NMe2)2X2, in the gas", "The ions of Ti(NMe2)ₙ(OH)2, in the gas", "The ions of Ti(NMe2)₄₋ₙ(OH)ₙ, in the gas", "The ions of Ti(NMe2)2(OH)ₙ, in the gas", "Ions by the loss of NMe2 from M(NMe2)2(OH)2, in the gas", "Ions by the loss of X from Ti(OH)2X2, in the gas", "Ions by the loss of NMe2 from Ti(NMe2)2X2, in the gas", "Ions by the loss of NMe2 from Ti(NMe2)₄₋ₙ(OH)ₙ, in the gas", "Ions by the loss of NMe2 from Ti(NMe2)2(OH)ₙ, in the gas", "Ions by the loss of OH from M(NMe2)2(OH)2, in the gas", "Ions by the loss of OH from Ti(OH)2X2, in the gas", "Ions by the loss of X from Ti(NMe2)2X2, in the gas", "Ions by the loss of OH from Ti(NMe2)ₙ(OH)2, in the gas", "Ions by the loss of OH from Ti(NMe2)₄₋ₙ(OH)ₙ, in the gas"], "method": {"program": "PySCF 2.15.1, with density fitting. Our own code converges most of its orbitals, by direct minimisation, moves the atoms, and does some of its sums in a faster order.", "structures": "Relaxed in ωB97X-D3(BJ) and def2-TZVP (def2-SVP on C and H past 12 atoms), with core potentials beyond Kr, and with diffuse s and p functions for an anion. Differences of its forces gave the harmonic vibrations. Hirshfeld's charges and spins rest on spherical, spin-restricted Hartree–Fock atoms in their ground configurations, with fractional fillings.", "search": "A neutral's shapes, conformers and spins were searched with the learned potential OrbMol-v2, and then with DFT. Each ion was relaxed in its likely spins, first in def2-SVP, from the neutral's structure, from forms that the potential proposed and, with up to 8 atoms, from stretched and bent ones. NMe2⁺ also started with a hydrogen moved on to the radical's N, O or S. An ion is given in the lowest form that any start reached, even if its bonds changed. Other isomers weren't searched for, and may lie lower.", "energies": "Differences of single points on those structures, with all electrons and scalar relativity (X2C), in x2c-TZVPPall with diffuse s, p and d functions (on H, x2c-TZVPall with a diffuse s). Each electronic state is the lowest found in ωB97X-D3(BJ), and the other methods start from it. Open shells are unrestricted, and so is a singlet where that was found to lower it. The main method is ωB97M-V, whose VV10 term is added after convergence, and B2GP-PLYP is a double hybrid. Each species has the spin that is lowest in ωB97M-V, unless all three other functionals put another lower. PBE0, and r²SCAN more so, tend to spread a hole or an extra electron too widely, which makes such ions too stable. An anion counts only if it holds its electron, in ωB97M-V and at its own structure, since the energy of one that doesn't depends on the basis.", "shared_terms": "Every method's value includes the same spin–orbit shift, from two-component X2C with Boettger's screening, in a split-valence basis, with 30% exact and 70% non-collinear Slater exchange, whose spin part is scaled where a transition metal's spin would otherwise change. In tests that scaling itself lowered a state by up to 0.14 eV (2% of an ionisation energy), and which states had it isn't recorded. The shift can also miss much of a degenerate level's lowering, which matters most in small radicals of heavy metals. Adiabatic values and thresholds are for 0 K, with the same unscaled zero-point energies. Vertical ones have none. An affinity is positive where the anion lies below the neutral.", "neutrals_whose_search_was_refined_in_PBE0-D3(BJ)_in_dft": ["Ti(NMe2)2(OH)2", "Ti(NMe2)(OH)2", "NMe2", "Ti(NMe2)2(OH)", "OH"]}, "checks_against_measurements": ["On 24 measured vertical ionisation energies of transition metals' compounds (d⁰ and d¹⁰ halides and oxides, metallocenes and two carbonyls), ωB97M-V is off by a mean of 0.22 eV (2.3%), which passes the limit of 5% that was set beforehand, as do its trends. It had no case like this one, so this counts as unchecked.", "On 23 measured adiabatic ionisation energies of transition metals' compounds (small oxides, carbonyls, Cp compounds and three monofluorides), ωB97M-V is off by a mean of 0.22 eV (2.9%), which passes the limit of 5% that was set beforehand, as do its trends. It had no case like this one, so this counts as unchecked.", "On 36 measured adiabatic electron affinities of transition metals' compounds (mostly oxides and carbonyls, with only two halides), ωB97M-V is off by a mean of 0.20 eV (9.8%), which passes the limit of 12% that was set beforehand, as do its trends. It had no case like this one, so this counts as unchecked.", "On 14 measured vertical detachment energies (two thirds of them of metal halides' closed-shell anions), ωB97M-V is off by a mean of 0.13 eV (2.7%), but that is too few to judge. It gave no value for 1 more. Its mean signed error is -2.0%, and its largest is 0.22 eV. Its differences between related molecules are 17% off, and 5 of the 5 that are clearly not zero have the right sign. The other methods' mean errors are PBE0-D3(BJ) 11.1% on 14, r²SCAN-D4 15.0% on 14, B2GP-PLYP-D3(BJ) 5.4% on 14, CCSD(T) 1.2% on 14.", "On 16 measured thresholds of dissociative ionisation (of halomethanes, three hydrides and three carbonyls), ωB97M-V is off by a mean of 0.25 eV (2.1%), which passes the limit of 3% that was set beforehand, as do its trends. It had no case like this one, so this counts as unchecked.", "Vertical affinities and the other thresholds have no check of their own."], "check_of_the_search": "120 of these molecules, of up to 25 atoms, were drawn at random and calculated again from other starts, with twice the search. Of 63 main-group ones, 59 kept their ionisation energies and adiabatic affinity within 0.05 eV (about 0.5% of an ionisation energy), and in 1 a value changed by over 0.2 eV or only one search found the ion. Of 57 with a transition metal, 54 kept their ionisation energies and adiabatic affinity within 0.05 eV (about 0.5% of an ionisation energy), and in none a value changed by over 0.2 eV or only one search found the ion.", "check_in_a_second_code": "Psi4 1.11 repeated ωB97M-V's single points for 56 small molecules drawn at random, from its own first guess and with no search for the electronic state. Of 99 adiabatic ionisation energies and affinities, 88 agree within 0.02 eV (about 0.2% of an ionisation energy, or 1% of an affinity), and 9 differ by over 0.1 eV. In 8 of those Psi4's total energies are the higher, as they would be if it stopped in a higher state. The median difference is 0.3 meV. ", "doubts": ["For 53 smaller compounds of Ti(IV), ωB97M-V's adiabatic affinities were a median 0.24 eV (14%) above CCSD(T)'s, its covalent bond energies 0.31 eV (8%) below, and its thresholds of attachment 0.37 eV (15%) below. The double hybrid's medians were within about 0.1 eV.", "Some of these results are doubtful; see the notes after them."], "ionisation": {"vertical_ionisation_energy": {"eV": {"ωB97M-V": 7.96, "PBE0-D3(BJ)": 7.72, "r²SCAN-D4": 7.5, "B2GP-PLYP-D3(BJ)": 7.92}, "agreement": "They agree on its sign, and span 0.46 eV (6% of ωB97M-V's).", "of_which_eV": {"spin–orbit": 0.0}}, "adiabatic_ionisation_energy": {"eV": {"ωB97M-V": 7.02, "PBE0-D3(BJ)": 6.81, "r²SCAN-D4": 6.69, "B2GP-PLYP-D3(BJ)": 7.11}, "agreement": "They agree on its sign, and span 0.42 eV (6% of ωB97M-V's).", "of_which_eV": {"zero-point": -0.02, "spin–orbit": 0.0}}, "the_ion's_relaxation_from_the_neutral's_structure_in_ωB97M-V_eV": -0.92, "the_orbital_that_is_emptied_in_ωB97M-V": {"percent_on": {"N 2p": 66, "H 1s": 17, "Ti 3d": 9}, "rms_radius_Å": 1.6, "without_that_electron_it_is_a": "doublet"}}, "attachment": {"adiabatic_electron_affinity": {"eV": {"ωB97M-V": 0.48, "PBE0-D3(BJ)": 0.3, "r²SCAN-D4": 0.04, "B2GP-PLYP-D3(BJ)": 0.16}, "agreement": "They leave its sign open, as one is within 0.05 eV of zero, and span 0.44 eV (92% of ωB97M-V's).", "of_which_eV": {"zero-point": 0.11, "spin–orbit": 0.0}}, "anion's_vertical_detachment_energy": {"eV": {"ωB97M-V": 1.08, "PBE0-D3(BJ)": 0.87, "r²SCAN-D4": 0.52, "B2GP-PLYP-D3(BJ)": 0.69}, "agreement": "They agree on its sign, and span 0.56 eV (52% of ωB97M-V's).", "of_which_eV": {"spin–orbit": 0.0}}, "the_extra_electron's_orbital_in_the_relaxed_anion_in_ωB97M-V": {"percent_on": {"Ti 3d": 86, "O 2p": 4, "beyond the free atoms' filled and partly filled shells": 6}, "rms_radius_Å": 1.2, "without_that_electron_it_is_a": "singlet"}, "notes": ["At the neutral's structure, Ti(NMe2)2(OH)2⁻ isn't bound in these calculations, so no vertical affinity is given."]}, "breaking": {"a_threshold_is": "The least energy that an electron has to bring, for two parts at rest in their lowest forms. An ion can appear later than that, since no barrier or rate of breaking is calculated, and attachment happens only at the molecule's resonances, which aren't calculated either. A negative threshold means that the step gives out energy. To break a bond into neutrals or an ion pair, an electron usually has to excite the molecule first, which can take several eV more than the energy given. Only the breaks that are listed were calculated, and another, such as one within a ligand or the loss of H2 or HX, may need less.", "breaks": [{"parts": [{"species": "Ti(NMe2)(OH)2", "name": "(dimethylamido)dihydroxotitanium", "spins": {"Ti(NMe2)(OH)2": "doublet", "Ti(NMe2)(OH)2⁺": "singlet", "Ti(NMe2)(OH)2⁻": "singlet"}, "in_ωB97M-V_eV": {"adiabatic ionisation energy": 6.65, "adiabatic electron affinity": 0.05}}, {"species": "NMe2", "name": "dimethylaminyl radical", "spins": {"NMe2": "doublet", "NMe2⁺": "singlet", "NMe2⁻": "singlet"}, "in_ωB97M-V_eV": {"adiabatic ionisation energy, to NMe2⁺ (rearranged)": 5.76, "adiabatic electron affinity": 0.47}, "notes": ["NMe2⁺ has 1 stretched or broken C–H bond (1.97 Å) and 1 new N–H contact at a bonding distance (1.02 Å).", "In the search's def2-SVP, the lowest form with the neutral's bonds is a triplet 3.2 eV higher, which may not be a minimum."]}], "thresholds": [{"bond dissociation energy at 0 K": "Ti(NMe2)2(OH)2 → Ti(NMe2)(OH)2 + NMe2", "eV": {"ωB97M-V": 2.92, "PBE0-D3(BJ)": 2.96, "r²SCAN-D4": 3.09, "B2GP-PLYP-D3(BJ)": 3.25}, "agreement": "They agree on its sign, and span 0.33 eV (11% of ωB97M-V's).", "of_which_eV": {"zero-point": -0.14, "spin–orbit": 0.0}}, {"dissociative ionisation": "e⁻ + Ti(NMe2)2(OH)2 → Ti(NMe2)(OH)2⁺ + NMe2 + 2 e⁻", "eV": {"ωB97M-V": 9.57, "PBE0-D3(BJ)": 9.49, "r²SCAN-D4": 9.44, "B2GP-PLYP-D3(BJ)": 9.59}, "agreement": "They agree on its sign, and span 0.15 eV (2% of ωB97M-V's).", "of_which_eV": {"zero-point": -0.08, "spin–orbit": 0.0}, "dissociation_energy_of_Ti(NMe2)2(OH)2⁺_into_these_in_ωB97M-V_eV": 2.54}, {"dissociative ionisation": "e⁻ + Ti(NMe2)2(OH)2 → Ti(NMe2)(OH)2 + NMe2⁺ (rearranged) + 2 e⁻", "eV": {"ωB97M-V": 8.68, "PBE0-D3(BJ)": 8.85, "r²SCAN-D4": 9.08, "B2GP-PLYP-D3(BJ)": 8.98}, "agreement": "They agree on its sign, and span 0.40 eV (5% of ωB97M-V's).", "of_which_eV": {"zero-point": 0.01, "spin–orbit": 0.0}, "dissociation_energy_of_Ti(NMe2)2(OH)2⁺_into_these_in_ωB97M-V_eV": 1.65}, {"dissociative attachment": "e⁻ + Ti(NMe2)2(OH)2 → Ti(NMe2)(OH)2⁻ + NMe2", "eV": {"ωB97M-V": 2.87, "PBE0-D3(BJ)": 3.01, "r²SCAN-D4": 3.06, "B2GP-PLYP-D3(BJ)": 3.18}, "agreement": "They agree on its sign, and span 0.31 eV (11% of ωB97M-V's).", "of_which_eV": {"zero-point": -0.21, "spin–orbit": 0.0}, "dissociation_energy_of_Ti(NMe2)2(OH)2⁻_into_these_in_ωB97M-V_eV": 3.34}, {"dissociative attachment": "e⁻ + Ti(NMe2)2(OH)2 → Ti(NMe2)(OH)2 + NMe2⁻", "eV": {"ωB97M-V": 2.45, "PBE0-D3(BJ)": 2.56, "r²SCAN-D4": 2.69, "B2GP-PLYP-D3(BJ)": 2.78}, "agreement": "They agree on its sign, and span 0.33 eV (13% of ωB97M-V's).", "of_which_eV": {"zero-point": -0.21, "spin–orbit": 0.0}, "dissociation_energy_of_Ti(NMe2)2(OH)2⁻_into_these_in_ωB97M-V_eV": 2.93}, {"ion pair": "e⁻ + Ti(NMe2)2(OH)2 → Ti(NMe2)(OH)2⁻ + NMe2⁺ (rearranged) + e⁻", "eV": {"ωB97M-V": 8.62, "PBE0-D3(BJ)": 8.9, "r²SCAN-D4": 9.05, "B2GP-PLYP-D3(BJ)": 8.91}, "agreement": "They agree on its sign, and span 0.43 eV (5% of ωB97M-V's).", "of_which_eV": {"zero-point": -0.06, "spin–orbit": 0.0}}]}, {"parts": [{"species": "Ti(NMe2)2(OH)", "name": "bis(dimethylamido)(hydroxo)titanium", "spins": {"Ti(NMe2)2(OH)": "doublet", "Ti(NMe2)2(OH)⁺": "singlet", "Ti(NMe2)2(OH)⁻": "singlet"}, "in_ωB97M-V_eV": {"adiabatic ionisation energy": 6.16, "adiabatic electron affinity": 0.01}}, {"species": "OH", "name": "hydroxyl radical", "spins": {"OH": "doublet", "OH⁺": "triplet", "OH⁻": "singlet"}, "in_ωB97M-V_eV": {"adiabatic ionisation energy": 12.98, "adiabatic electron affinity": 1.7}}], "thresholds": [{"bond dissociation energy at 0 K": "Ti(NMe2)2(OH)2 → Ti(NMe2)2(OH) + OH", "eV": {"ωB97M-V": 4.68, "PBE0-D3(BJ)": 4.66, "r²SCAN-D4": 4.89, "B2GP-PLYP-D3(BJ)": 4.94}, "agreement": "They agree on its sign, and span 0.28 eV (6% of ωB97M-V's).", "of_which_eV": {"zero-point": -0.14, "spin–orbit": 0.0}}, {"dissociative ionisation": "e⁻ + Ti(NMe2)2(OH)2 → Ti(NMe2)2(OH)⁺ + OH + 2 e⁻", "eV": {"ωB97M-V": 10.83, "PBE0-D3(BJ)": 10.68, "r²SCAN-D4": 10.71, "B2GP-PLYP-D3(BJ)": 10.72}, "agreement": "They agree on its sign, and span 0.15 eV (1% of ωB97M-V's).", "of_which_eV": {"zero-point": -0.07, "spin–orbit": 0.0}, "dissociation_energy_of_Ti(NMe2)2(OH)2⁺_into_these_in_ωB97M-V_eV": 3.81}, {"dissociative ionisation": "e⁻ + Ti(NMe2)2(OH)2 → Ti(NMe2)2(OH) + OH⁺ + 2 e⁻", "eV": {"ωB97M-V": 17.65, "PBE0-D3(BJ)": 17.62, "r²SCAN-D4": 17.89, "B2GP-PLYP-D3(BJ)": 17.87}, "agreement": "They agree on its sign, and span 0.27 eV (2% of ωB97M-V's).", "of_which_eV": {"zero-point": -0.18, "spin–orbit": 0.0}, "dissociation_energy_of_Ti(NMe2)2(OH)2⁺_into_these_in_ωB97M-V_eV": 10.63}, {"dissociative attachment": "e⁻ + Ti(NMe2)2(OH)2 → Ti(NMe2)2(OH)⁻ + OH", "eV": {"ωB97M-V": 4.66, "PBE0-D3(BJ)": 4.75, "r²SCAN-D4": 4.91, "B2GP-PLYP-D3(BJ)": 5.1}, "agreement": "They agree on its sign, and span 0.44 eV (9% of ωB97M-V's).", "of_which_eV": {"zero-point": -0.25, "spin–orbit": 0.0}, "dissociation_energy_of_Ti(NMe2)2(OH)2⁻_into_these_in_ωB97M-V_eV": 5.14}, {"dissociative attachment": "e⁻ + Ti(NMe2)2(OH)2 → Ti(NMe2)2(OH) + OH⁻", "eV": {"ωB97M-V": 2.97, "PBE0-D3(BJ)": 3.09, "r²SCAN-D4": 3.28, "B2GP-PLYP-D3(BJ)": 3.2}, "agreement": "They agree on its sign, and span 0.31 eV (10% of ωB97M-V's).", "of_which_eV": {"zero-point": -0.14, "spin–orbit": 0.0}, "dissociation_energy_of_Ti(NMe2)2(OH)2⁻_into_these_in_ωB97M-V_eV": 3.45}, {"ion pair": "e⁻ + Ti(NMe2)2(OH)2 → Ti(NMe2)2(OH)⁺ + OH⁻ + e⁻", "eV": {"ωB97M-V": 9.13, "PBE0-D3(BJ)": 9.1, "r²SCAN-D4": 9.1, "B2GP-PLYP-D3(BJ)": 8.98}, "agreement": "They agree on its sign, and span 0.15 eV (2% of ωB97M-V's).", "of_which_eV": {"zero-point": -0.07, "spin–orbit": 0.0}}]}], "notes": ["In ωB97M-V the lowest dissociative ionisation here is e⁻ + Ti(NMe2)2(OH)2 → Ti(NMe2)(OH)2 + NMe2⁺ (rearranged) + 2 e⁻, at 8.68 eV. It's the lowest in the other methods too.", "Of the thresholds given, the lowest whose ion keeps its own bonds is e⁻ + Ti(NMe2)2(OH)2 → Ti(NMe2)(OH)2⁺ + NMe2 + 2 e⁻, at 9.57 eV.", "In ωB97M-V the lowest dissociative attachment here is e⁻ + Ti(NMe2)2(OH)2 → Ti(NMe2)(OH)2 + NMe2⁻, at 2.45 eV. It's the lowest in the other methods too."]}, "structures": [{"species": "Ti(NMe2)2(OH)2", "spin": "singlet", "in_ωB97X-D3(BJ)": {"parts": [{"part": "Ti", "count": 1, "Hirshfeld_charge_e": 0.58}, {"part": "NMe2", "count": 1, "distances_Å": {"Ti–N": 1.871}, "Hirshfeld_charge_e": -0.07}, {"part": "NMe2", "count": 1, "distances_Å": {"Ti–N": 1.878}, "Hirshfeld_charge_e": -0.1}, {"part": "OH", "count": 1, "distances_Å": {"Ti–O": 1.835}, "Hirshfeld_charge_e": -0.21}, {"part": "OH", "count": 1, "distances_Å": {"Ti–O": 1.822}, "Hirshfeld_charge_e": -0.2}], "angles_degrees": {"N–Ti–N": [106], "N–Ti–O": [108, 109, 111], "O–Ti–O": [113]}, "zero_point_energy_eV": 5.175, "atoms_Å": "Ti 0.000 0.000 0.000; C -2.410 -0.193 1.571; N -1.789 0.380 0.392; C -2.663 1.240 -0.380; H -2.734 0.595 2.278; H -3.300 -0.796 1.307; H -1.702 -0.851 2.097; H -2.142 1.607 -1.276; H -2.992 2.115 0.213; H -3.571 0.700 -0.709; C 0.593 2.261 1.918; N 1.008 1.156 1.084; C 2.432 0.883 1.143; H 0.844 2.081 2.982; H 1.089 3.205 1.618; H -0.494 2.407 1.842; H 2.757 0.636 2.172; H 3.029 1.749 0.796; H 2.690 0.021 0.504; O 0.427 -1.721 0.470; H 0.498 -2.495 -0.096; O 0.304 0.342 -1.763; H 0.905 0.947 -2.204"}}, {"species": "Ti(NMe2)2(OH)2⁺", "spin": "doublet", "⟨S²⟩_in_ωB97M-V": 0.81, "starts_relaxed": {"by the learned potential": 36, "by DFT": 2}, "in_ωB97X-D3(BJ)": {"parts": [{"part": "Ti", "count": 1, "Hirshfeld_charge_e": 0.66, "Hirshfeld_spin": -0.16}, {"part": "NMe2", "count": 1, "distances_Å": {"Ti–N": 1.87}, "Hirshfeld_charge_e": 0.19, "Hirshfeld_spin": 0.36}, {"part": "NMe2", "count": 1, "distances_Å": {"Ti–N": 2.007}, "Hirshfeld_charge_e": 0.37, "Hirshfeld_spin": 0.79}, {"part": "OH", "count": 2, "distances_Å": {"Ti–O": 1.77}, "Hirshfeld_charge_e": -0.11, "Hirshfeld_spin": 0.01}], "angles_degrees": {"N–Ti–N": [93], "N–Ti–O": [107, 110, 111], "O–Ti–O": [125]}, "zero_point_energy_eV": 5.158, "atoms_Å": "Ti 0.000 0.000 0.000; C -1.975 -0.780 2.013; N -1.596 0.155 0.962; C -2.563 1.218 0.725; H -2.095 -0.245 2.971; H -2.938 -1.258 1.766; H -1.213 -1.562 2.129; H -2.223 1.875 -0.087; H -2.702 1.816 1.642; H -3.539 0.787 0.446; C 1.063 2.580 1.192; N 1.008 1.140 1.309; C 1.641 0.586 2.484; H 0.599 3.045 2.080; H 2.117 2.909 1.158; H 0.549 2.917 0.283; H 1.174 1.006 3.393; H 2.709 0.870 2.500; H 1.556 -0.508 2.493; O 0.652 -1.639 0.142; H 1.050 -2.433 -0.227; O -0.092 0.917 -1.511; H 0.044 1.016 -2.458"}}, {"species": "Ti(NMe2)2(OH)2⁻", "spin": "doublet", "⟨S²⟩_in_ωB97M-V": 0.75, "starts_relaxed": {"by the learned potential": 36, "by DFT": 3}, "in_ωB97X-D3(BJ)": {"parts": [{"part": "Ti", "count": 1, "Hirshfeld_charge_e": 0.41, "Hirshfeld_spin": 0.89}, {"part": "NMe2", "count": 2, "distances_Å": {"Ti–N": 1.985}, "Hirshfeld_charge_e": -0.37, "Hirshfeld_spin": 0.03}, {"part": "OH", "count": 2, "distances_Å": {"Ti–O": 1.937}, "Hirshfeld_charge_e": -0.34, "Hirshfeld_spin": 0.03}], "angles_degrees": {"N–Ti–N": [106], "N–Ti–O": [108, 112], "O–Ti–O": [111]}, "zero_point_energy_eV": 5.066, "atoms_Å": "Ti 0.000 0.000 0.000; C -2.278 -0.175 1.999; N -1.869 0.128 0.655; C -2.980 0.481 -0.186; H -2.803 0.680 2.490; H -2.979 -1.043 2.057; H -1.399 -0.417 2.620; H -2.625 0.729 -1.201; H -3.541 1.368 0.195; H -3.734 -0.339 -0.282; C 0.810 2.172 1.960; N 1.117 0.896 1.375; C 2.360 0.360 1.858; H 0.734 2.126 3.073; H 1.576 2.953 1.734; H -0.159 2.542 1.582; H 2.365 0.223 2.967; H 3.237 1.014 1.628; H 2.550 -0.627 1.405; O 0.588 -1.839 -0.150; H 0.121 -2.430 -0.749; O 0.101 0.902 -1.711; H 0.953 0.962 -2.155"}}], "notes_on_the_results": {"doubts": ["In the reference determinant of B2GP-PLYP-D3(BJ), Ti(NMe2)2(OH)2⁺ is a mixture of spins (⟨S²⟩ is 0.99, against 0.75 for a pure doublet), which makes B2GP-PLYP-D3(BJ) less sure.", "The methods disagree on the spin of Ti(NMe2)(OH)2⁻: the triplet is lower in PBE0-D3(BJ), by up to 0.04 eV. The relaxed Ti(NMe2)(OH)2⁻ is taken as the singlet in every method.", "The methods disagree on the spin of Ti(NMe2)2(OH)⁻: the triplet is lower in PBE0-D3(BJ) and B2GP-PLYP-D3(BJ), by up to 0.10 eV. The relaxed Ti(NMe2)2(OH)⁻ is taken as the singlet in every method.", "In ωB97M-V, Ti(NMe2)2(OH)⁻ is a mixture of spins (⟨S²⟩ is 0.16, against 0.00 for a pure singlet), and no energy is corrected for that."]}, "run_times": ["ωB97X-D3(BJ) relaxations of a neutral species, with its vibrations, and its single points in four functionals and with spin–orbit coupling, and its ions at that structure, its Hartree–Fock orbitals and its dipole in small fields, in PySCF, 3 runs (14 to 23 atoms): 1,290 to 2,167 s each on 8 vCPUs (AMD EPYC).", "search over the ions' shapes, conformers and spins, with the learned potential OrbMol-v2, 4 runs (9 to 23 atoms): 78 to 209 s each on 4 vCPUs (AMD EPYC).", "ωB97X-D3(BJ) relaxations of a cation, with its vibrations, and its single points in four functionals and with spin–orbit coupling, in PySCF, 3 runs (14 to 23 atoms): 831 to 2,366 s each on 8 vCPUs (AMD EPYC, Intel Xeon).", "ωB97X-D3(BJ) relaxations of an anion, with its vibrations, and its single points in four functionals and with spin–orbit coupling, in PySCF, 3 runs (14 to 23 atoms): 812 to 4,148 s each on 8 vCPUs (AMD EPYC).", "ωB97X-D3(BJ) relaxations of a neutral species, with its vibrations, and its single points in four functionals and with spin–orbit coupling, and its ions at that structure, its Hartree–Fock orbitals and its dipole in small fields, in PySCF, 2 runs (2 to 9 atoms): 21 to 333 s each on 4 vCPUs (AMD EPYC).", "ωB97X-D3(BJ) relaxations of a cation, with its vibrations, and its single points in four functionals and with spin–orbit coupling, in PySCF, 2 runs (2 to 9 atoms): 16 to 185 s each on 4 vCPUs (AMD EPYC, Intel Xeon).", "ωB97X-D3(BJ) relaxations of an anion, with its vibrations, and its single points in four functionals and with spin–orbit coupling, in PySCF, 2 runs (2 to 9 atoms): 16 to 236 s each on 4 vCPUs (AMD EPYC)."]}